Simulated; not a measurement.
{"formula": "LaInO3", "space_group": "P6_3cm", "property": "piezoelectric response", "method": {"name": "r²SCAN, from the Berry phases and stresses of strained cells, the Born charges and the vibrations at Γ, at 0 K", "program": "dft", "known_error": "In our tests of r²SCAN on three crystals like wurtzite, d₃₃ was 2 to 20% from the measured one, and a soft crystal's coefficients, or those whose electrons' and atoms' parts largely cancel, can be much further off."}, "notes": ["The coefficients are the independent ones of one domain, in Voigt's notation, with x along a and y in the plane of a and b. e is for a held strain, and d for a free crystal.", "The remaining notes are on the crystal's structure and ground state.", "The gap in r²SCAN is typically 20 to 30% too narrow, by our tests."], "structure": {"cell": {"a": 6.61, "c": 12.437}, "sites": [["La", "2a", 0, 0, 0], ["La", "4b", "1/3", "2/3", 0.0302], ["In", "6c", 0.3337, 0, 0.2682], ["O", "2a", 0, 0, 0.2886], ["O", "4b", "1/3", "2/3", 0.2524], ["O", "6c", 0.3136, 0, 0.1012], ["O", "6c", 0.3531, 0, 0.4347]], "relaxed_in": "r²SCAN", "starting_structure": "a calculated one from the Alexandria database"}, "values": {"largest_longitudinal_e_C_per_m2": 0.28, "largest_longitudinal_d_pC_per_N": 2.7, "largest_shear_d_pC_per_N": 3.0, "size_of_hydrostatic_d_pC_per_N": 0.1, "largest_longitudinal_g_mV_m_per_N": 20.6, "largest_thickness_coupling_k2_percent": 0.3, "largest_shear_thickness_coupling_k2_percent": 0.3, "largest_clamped_film_e31f_C_per_m2": 0.23, "largest_harvesting_figure_GPa": 0.4, "e_C_per_m2": {"e15": 0.02, "e31": -0.08, "e33": 0.28}, "d_pC_per_N": {"d15": 0.3, "d31": -1.3, "d33": 2.7}, "elastic_constants_GPa": {"C11": 198, "C12": 99.8, "C13": 114, "C33": 213, "C44": 62.9}}, "ground_state": {"method": "r²SCAN", "program": "dft", "energy_above_hull_meV_per_atom": 25, "magnetic_order": "none"}, "notes_on_the_results": {"notes": ["The longitudinal e is largest in size along c, at +0.28 C/m². Of that, −0.03 comes from the electrons with the atoms held, and +0.31 from the atoms' shifts, to which the vibration at 93 cm⁻¹ (90% La, by kinetic energy) gives +0.24.", "A plate's most nearly longitudinal thickness vibration has a coupling k² of up to 0.3%, with the plate's normal along c. Along it, the static permittivity with the cell held is 14.8, and the stiffness against stretching is 213 GPa. A shear thickness vibration's k² is up to 0.3%, with the normal along any direction 37° from c. Its motion is along (x, y, z) = (0.80, 0.00, −0.60) if the normal lies between x and z, with an e of 0.14 C/m² in size and a stiffness at zero field of 47.1 GPa. The static permittivity along that normal is 14.5.", "In a film that its substrate holds in the plane, the transverse coefficient e₃₁,f, which is the charge on its faces for a stretch in the plane, is up to 0.23 C/m² in size, with the film's normal along c. With that normal, e₃₁,f is −0.23 C/m² for any stretch in the plane. Of the −0.23, +0.03 comes from the electrons with the atoms held, and −0.26 from the atoms' shifts, to which the vibration at 93 cm⁻¹ (90% La, by kinetic energy) gives −0.29. The harvesting figure e₃₁,f²/ε is up to 0.4 GPa, with the normal along c, where the film's relative permittivity is 14.8.", "In size, the largest longitudinal d is 2.7 pC/N, along c. The largest voltage coefficient g of a plate with electrodes on its faces, which is d over the free crystal's permittivity, both along its normal, is 20.6 mV m/N, along c. The largest shear coefficient of any cut is 3.0 pC/N in size, with the field along any direction 36° from c, and the shear in a plane that contains the field. The hydrostatic coefficient, which is the polarisation that an equal pressure on all sides gives, is 0.1 pC/N in size. For a field along the polar axis, in whichever sense gives the larger result, the least of the three principal strain coefficients is −1.3 pC/N.", "The remaining notes are on the crystal's structure and ground state.", "The crystal lies 25 meV per atom above another structure of this formula, a measured one (COD 2013696) in space group Pnma."]}, "run_times": {"this_property": ["r²SCAN DFPT Γ-point phonons, permittivity and Born charges with their ground state (30 atoms, 48 k-points, further k-points of its own for the field's response): 2.9 min on 16 vCPUs (AMD EPYC).", "r²SCAN single point with Berry-phase polarisation, 5 runs (30 atoms, 32 k-points): 1.9 to 3.2 min each on 4 vCPUs (AMD EPYC), summing to 12 min.", "Together these used 95 vCPU-minutes."]}}